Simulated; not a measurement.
{"formula": "Ni3V2S8", "space_group": "Pbam", "property": "band gap under pressure", "method": {"name": "r²SCAN, from cells of slightly less and more volume with the shape and atoms relaxed, at 0 K", "program": "dft", "known_error": "In our tests of r²SCAN on nine mostly stiff crystals without moments, the gap's dE/d ln V was on average 1.0 eV from the measured one and its dE/dP 7 meV per GPa, though a soft crystal's error per GPa can be many times that."}, "caution": "Some of these results are doubtful; see the notes after them.", "structure": {"cell": {"a": 10.017, "b": 13.882, "c": 3.246}, "sites": [["Ni", "2a", 0, 0, 0], ["Ni", "4g", 0.1407, 0.269, 0], ["V", "4h", 0.1927, 0.8737, 0.5], ["S", "4g", 0.0242, 0.8441, 0], ["S", "4g", 0.2169, 0.9958, 0], ["S", "4h", 0.0769, 0.3664, 0.5], ["S", "4h", 0.2334, 0.711, 0.5]], "relaxed_in": "r²SCAN", "starting_structure": "a guess, made by putting other elements into another crystal's structure, and relaxing or resizing it with learned potentials"}, "values": {"gap_slope_with_pressure_meV_per_GPa": -4.3, "gap_slope_with_log_volume_eV": 0.16, "least_direct_gap_slope_with_log_volume_eV": 1.38, "hydrostatic_bulk_modulus_GPa": 36.4}, "ground_state": {"method": "r²SCAN", "program": "dft", "energy_above_hull_meV_per_atom": 0, "band_gap_eV": 0.32, "magnetic_order": "none"}, "notes_on_the_results": {"notes": ["With 1% less and more volume (steps of 0.01 in ln V), and the shape and atoms relaxed, the pressure changes by +0.38 and −0.35 GPa, which is a bulk modulus of 36.4 GPa. Each 1% of volume changes a by 0.55%, b by 0.33% and c by 0.13%.", "The r²SCAN gap changes by −1 meV when squeezed and by +2 meV when stretched, so dE/d ln V is 0.16 eV and dE/dP is −4.3 meV per GPa.", "The least direct gap changes by −13 meV when squeezed and by +15 meV when stretched, so its dE/d ln V is 1.38 eV and its dE/dP is −37.9 meV per GPa.", "A slope of under 1 eV in the volume is within the method's error, so even its sign is unsure.", "The remaining notes are on the crystal's structure and ground state.", "In r²SCAN, a gap as narrow as this crystal's is often half the real one, or less."]}, "run_times": {"this_property": ["r²SCAN relaxation in a fixed cell, 6 runs (26 atoms, 96 k-points): from 15 s (1 step) to 37 s (5 steps) on 16 vCPUs (AMD EPYC), summing to 2.7 min.", "r²SCAN single point with band energies, 3 runs (26 atoms, 60 k-points, bands at 37 k-points): 15 to 18 s each on 16 vCPUs (AMD EPYC), summing to 49 s.", "Together these used 56 vCPU-minutes."]}}